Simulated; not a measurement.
{"property": "XPS core-level shifts at a defect", "host": "monoclinic ZrO₂", "formula": "ZrO2", "space_group": "P2_1/c", "defect": "Y on a site of Zr next to an interstitial H", "symbol": "Y_Zr–H_i(0)", "charge": 0, "series": ["Core-level shifts of Y in monoclinic ZrO₂", "Core-level shifts of the host's atoms around a guest on a site of Zr next to an interstitial H in monoclinic ZrO₂"], "method": "Every value is calculated by DFT, and not measured, in the plane-wave PAW program VASP 6.6.1. The cell has 144 sites, on a lattice from r²SCAN in our DFT code, with one mean-value k-point, a cutoff of 410 eV and the PAW files H, O, Y_sv and Zr_sv. The start is the lowest state of this charge in an earlier search of many sites, shapes and spins, in r²SCAN and HSE06. Its relaxation is in the meta-GGA r²SCAN, as a closed shell. That state's bonds, charges and core levels are used to choose at most three atoms, within 5.5 Å of the defect. On that structure, r²SCAN, the screened hybrid HSE06 and the GGA PBEsol give each one's binding energy as the difference of two total energies (ΔSCF), without and with a whole core hole. Its electron leaves the cell, the valence electrons relax, and the atoms and the other core electrons are held. The hole has no spin, and there is no spin–orbit coupling. Such an energy holds a constant of the PAW file, so only its shift is given, from a reference in the same supercell. Our own code aligns each cell with the perfect one by its far atoms' core levels, and takes out the potential of a charged defect's images, as Kumagai and Oba's point charges (Phys. Rev. B 89, 195205) in the crystal's calculated static permittivity. Bader charges are from critic2, with the smooth valence density summed in the whole density's basins, so they can differ from all-electron ones. The warm-ups start from neutral atoms' density, which in a charged cell draws a harmless warning from VASP's mixer (BRMIX).", "definitions": "A positive shift is to a higher binding energy. It's that between two peaks of one sample, with one Fermi level, in the limit of few defects. A defect that moves the Fermi level also moves all the peaks together, which isn't counted. A charged defect's own potential is counted, with no screening by free carriers or by a nearby defect of the other sign. The initial-state part is from the Kohn–Sham core level in the ground state, and the screening part is the rest, which is negative where the electrons screen the hole better than at the reference. The final state is the one that an SCF with a closed shell reached, and there are no satellites, widths or intensities. Few atoms lie beside a dilute defect, so a shift doesn't show that its peak could be seen. A small v is a vacancy.", "lab_check": "This method missed its lab check, whose mark was a mean miss of 25%. On 36 shifts of a host's atom with one or two known bonds changed, r²SCAN's mean miss was 0.63 eV, or 56% of the measured shifts' mean size (59% in HSE06 and 52% in PBEsol). Of the 34 that were measured at 0.3 eV or more, it gave 33 the right sign and 1 almost no shift, but it gave the smaller shift of Si–H in silicon the wrong sign. All are lines of O, C, Si, Ge or As, so no metal's line was checked, and none was measured at a lone defect in a bulk crystal. They are of the same bond at a surface, at an interface or in a film, where its strain, screening and charge differ. Our shift was too large in 13 of the 14 where our defect was charged (mostly O–H), and too small in 15 of the 22 where it was neutral. On 6 shifts between two forms of a guest, mostly in heavily doped or implanted samples, r²SCAN's mean miss was 2.55 eV (89%), with every sign right. Most of that miss is from two shifts in SiO₂ between forms of opposite charge, which it made about 2.5 times too large.", "known_error": "In our tests in r²SCAN, a cell about twice as large moved 35 shifts at 16 charged defects by a mean 0.02 eV (1.5% of their mean size) and at most 0.08, and 12 shifts at 6 neutral ones by a mean 0.04 eV (6%) and at most 0.15, at a deep defect in silicon. A cutoff of 600 eV with harder PAW files for the light elements moved 20 shifts by a mean 0.01 eV (0.7%). Like atoms' core levels in the perfect cells differ by up to 0.04 eV, and mostly by under 0.01, so a shift of under 0.1 eV means little. Searching 61 defects again, with three times the random moves, found a lower state at 7 of their 183 stable charges (4%).", "notes": ["H has no core level."], "lines": [{"line": "Y 3d", "atom": "Y2", "which": "the defect's own Y", "neighbours_in_r²SCAN": "7 O at 2.16 to 2.36 Å and 1 H at 2.73 Å", "Bader_charge_in_r²SCAN_e": 2.23, "against": "the line of Y_Zr(-1) in the same crystal", "shift_eV": {"r²SCAN": 0.37, "HSE06": 0.39, "PBEsol": 0.35}, "agreement_between_methods": "The three methods agree on the sign. They span 0.04 eV, or 11% of their mean size.", "parts_in_r²SCAN_eV": {"initial_state": 0.35, "screening": 0.02}, "alignment_and_images_included_in_r²SCAN_eV": 0.17, "reference_sites_in_r²SCAN": [{"neighbours": "7 O at 2.17 to 2.36 Å", "Bader_charge_e": 2.23}]}, {"line": "O 1s", "atom": "O3", "which": "an O that is bonded to H, and is on or near a site of its own, 1.0 Å from the nearest part of the defect", "neighbours_in_r²SCAN": "1 H at 0.98 Å, 2 Zr at 2.17 to 2.27 Å, 1 Y at 2.27 Å and 1 O at 2.58 Å", "Bader_charge_in_r²SCAN_e": -1.38, "against": "the line of O on the same kind of site in the perfect crystal", "shift_eV": {"r²SCAN": 2.08, "HSE06": 2.12, "PBEsol": 1.91}, "shift_from_the_mean_line_of_all_its_sites_eV": {"r²SCAN": 1.86, "HSE06": 1.87, "PBEsol": 1.69}, "agreement_between_methods": "The three methods agree on the sign. They span 0.21 eV, or 10% of their mean size.", "parts_in_r²SCAN_eV": {"initial_state": 1.23, "screening": 0.85}, "alignment_and_images_included_in_r²SCAN_eV": -0.04, "reference_sites_in_r²SCAN": [{"share": 0.5, "neighbours": "4 Zr at 2.15 to 2.27 Å", "Bader_charge_e": -1.36, "shift_from_the_mean_eV": 0.22}, {"is_this_atom's": true, "share": 0.5, "neighbours": "3 Zr at 2.05 to 2.16 Å", "Bader_charge_e": -1.3, "shift_from_the_mean_eV": -0.22}]}, {"line": "Zr 3d", "atom": "Zr12", "which": "the Zr whose bonds the defect changes most, or one of several such, which is on or near a site of its own, 2.4 Å from the nearest part of the defect", "neighbours_in_r²SCAN": "7 O at 2.09 to 2.20 Å and 1 H at 2.36 Å", "Bader_charge_in_r²SCAN_e": 2.65, "against": "the line of Zr in the perfect crystal", "shift_eV": {"r²SCAN": 0.16, "HSE06": 0.17, "PBEsol": 0.14}, "agreement_between_methods": "The three methods agree on the sign. They span 0.03 eV, or 19% of their mean size.", "parts_in_r²SCAN_eV": {"initial_state": 0.15, "screening": 0.01}, "alignment_and_images_included_in_r²SCAN_eV": -0.04, "reference_sites_in_r²SCAN": [{"neighbours": "7 O at 2.05 to 2.27 Å", "Bader_charge_e": 2.66}]}], "structure_in_r²SCAN": {"shape": "One H lies between the sites, with 1 O at 0.98 Å. One Y lies on a 7-fold site of Zr, with 7 O at 2.16 to 2.36 Å and 1 H at 2.73 Å. Those two atoms are 2.73 Å apart.", "largest_force_eV_per_Å": 0.03, "triplet_above_the_closed_shell_at_this_structure_and_k_point_eV": 4.25, "nearest_and_most_shifted_atoms": {"columns": "atom, x, y and z (Å from the defect's middle), Bader charge (e), and initial-state shift (eV; O 1s, Y 3d and Zr 3d) from its own site in the perfect crystal, or for one of the defect's own atoms from its reference", "rows": ["H1 0.401 1.306 -0.056 +0.66 –", "Y2 -0.401 -1.306 0.056 +2.23 +0.35", "O3 0.773 0.545 -0.545 -1.38 +1.23", "O4 1.383 2.899 0.321 -1.32 +0.11", "O5 1.518 -2.266 0.322 -1.32 -0.27", "O6 -1.093 -2.784 -1.445 -1.37 -0.20", "O7 -1.525 -2.841 1.290 -1.36 -0.09", "O8 -0.996 2.536 -1.375 -1.36 +0.05", "O9 -2.010 -0.044 1.093 -1.37 -0.27", "O10 0.422 -0.535 2.053 -1.31 -0.25", "O11 -1.497 -0.117 -1.659 -1.37 -0.17", "Zr12 2.729 1.459 -0.391 +2.65 +0.15", "O13 -1.407 2.453 1.246 -1.37 -0.01", "Zr14 0.057 1.012 -2.650 +2.65 +0.10", "O15 1.846 2.053 -2.309 -1.31 -0.02", "Zr16 -0.354 4.043 0.037 +2.65 +0.02", "O17 3.737 2.479 1.238 -1.35 +0.15", "O18 4.193 2.562 -1.389 -1.35 +0.18"]}, "references": {"Y_Zr(-1)": "One Y lies on a 7-fold site of Zr, with 7 O at 2.17 to 2.36 Å."}, "primitive_cell_Å": ["5.1534 0.0000 -0.0098", "0.0000 5.2249 0.0000", "-0.8617 0.0000 5.2606"], "supercell_matrix": [[-1, -2, -1], [1, -2, 1], [-2, 1, 1]], "nearest_image_Å": 12.5}, "run_times": ["r²SCAN relaxation in VASP, with core levels and a triplet's single point, 2 runs (144 to 145 atoms): 869 to 1,640 s each on 16 vCPUs (Intel Xeon).", "r²SCAN relaxation of the perfect cell in VASP, with core levels and Bader charges (144 atoms): 405 s on 16 vCPUs (AMD EPYC).", "r²SCAN single point in VASP, and its Bader charges in critic2, 3 runs (144 to 145 atoms): 190 to 312 s each on 16 vCPUs (AMD EPYC).", "r²SCAN single points without a core hole and with each, in VASP, from a semilocal warm-up, 4 runs (144 to 145 atoms): 577 to 2,255 s each on 16 vCPUs (AMD EPYC, Intel Xeon).", "HSE06 single point without a core hole, in VASP, from a semilocal warm-up, 3 runs (144 to 145 atoms): 1,072 to 1,351 s each on 16 vCPUs (AMD EPYC, Intel Xeon).", "HSE06 single point with a core hole, in VASP, from a semilocal warm-up, 7 runs (144 to 145 atoms): 946 to 1,883 s each on 16 vCPUs (AMD EPYC).", "PBEsol single points without a core hole and with each, in VASP, from a semilocal warm-up, 4 runs (144 to 145 atoms): 239 to 1,032 s each on 16 vCPUs (AMD EPYC, Intel Xeon).", "PBEsol single point without a core hole, in VASP, from a semilocal warm-up (144 atoms): 140 s on 16 vCPUs (AMD EPYC)."]}